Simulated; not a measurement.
{"formula": "V3OF11", "space_group": "P2_1", "property": "refractive index and optical absorption", "method": {"name": "r²SCAN+U+rVV10 by independent particles, moved to HSE06's gap, without excitons, local fields, phonons or spin–orbit coupling", "program": "dft", "known_error": "We have no test on magnets, and in our tests on 54 other crystals with direct gaps over 1.2 eV, it missed the refractive index measured below the gap by 3% on average."}, "notes": ["In a magnet one shift for all transitions is crude, and those within an ion's own shell, which colour many such crystals, are missing. Local fields would lower the index and the absorption most for light polarised perpendicular to its layers. In our tests on four layered semiconductors, that index less the one within the layers was 0.2 to 0.6 too high, so a large birefringence may be half the real one, and a small one many times too small or of the wrong sign.", "The onsets share the error of HSE06's gap. In our tests on seven magnetic oxides of Ti or V, HSE06's gap was 0.9 to 2.2 eV wider than the measured one.", "Coordinates of k are in the reciprocal axes of the conventional cell.", "The remaining notes are on the crystal's structure and ground state.", "In our tests on five chlorides and bromides, the gap in r²SCAN with a U was up to 1.5 eV too narrow. We have tested no fluoride, whose gap may be several eV too narrow.", "r²SCAN+U+rVV10 can choose the wrong magnetic order, or give one to a crystal that really has none.", "A U can give moments to a compound with one d electron that really has none, as it does the metal SrVO₃, and VO₂, whose ions really pair."], "caution": "Some of these results are doubtful; see the notes after them.", "structure": {"cell": {"a": 5.346, "b": 4.957, "c": 13.858, "beta": 98.51}, "sites": [["V", "2a", 0.0287, 0, 0.1619], ["V", "2a", 0.25, 0.4674, 0.5001], ["V", "2a", 0.4418, 0.986, 0.8317], ["O", "2a", 0.2281, 0.6666, 0.8677], ["F", "2a", 0.0675, 0.8424, 0.0531], ["F", "2a", 0.0664, 0.7767, 0.5344], ["F", "2a", 0.1123, 0.0848, 0.2836], ["F", "2a", 0.1197, 0.1803, 0.7987], ["F", "2a", 0.2266, 0.582, 0.3813], ["F", "2a", 0.2509, 0.2829, 0.1326], ["F", "2a", 0.2694, 0.3404, 0.6171], ["F", "2a", 0.3878, 0.7816, 0.2016], ["F", "2a", 0.3921, 0.8401, 0.7172], ["F", "2a", 0.4364, 0.1561, 0.4657], ["F", "2a", 0.4398, 0.0795, 0.9518]], "relaxed_in": "r²SCAN+U+rVV10 (U = 1 eV on V)", "starting_structure": "a calculated one from the Materials Project"}, "values": {"refractive_index_at_long_wavelengths": 1.76, "electronic_permittivity": 3.1, "refractive_index_at_589_nm": 1.8, "refractive_index_at_589_nm_by_polarisation": {"along b": 1.75, "along a": 1.76, "perpendicular to the ab plane": 1.89}, "birefringence_at_long_wavelengths": 0.139, "birefringence_at_589_nm": 0.143, "abbe_number": 25, "onset_of_direct_absorption_at_1_per_μm_eV": 3.59, "onset_above_band_gap_eV": 0.03, "onset_of_direct_absorption_at_10_per_μm_eV": 4.12, "direct_absorption_at_589_nm_per_μm": 0, "efficiency_of_an_ideal_solar_cell_0.5_μm_thick_by_direct_absorption_percent": 0.9}, "ground_state": {"method": "r²SCAN+U+rVV10", "program": "dft", "energy_above_hull_meV_per_atom": 13, "magnetic_order": "antiferromagnetic", "kind_of_order_is_decided_in_this_method": false}, "notes_on_the_results": {"notes": ["Every transition is moved up by 1.72 eV, which makes the least direct gap 3.57 eV, as in HSE06. That is also its band gap.", "The transition across r²SCAN+U+rVV10's least direct gap, at a point near k = (0.39, 0.33, 0.06), is forbidden or nearly so: its Kane energy 2|p|²/m is under 0.01 eV. The first transition at that point whose mean Kane energy is 1 eV or more lies 2.94 eV higher.", "Some polarisation reaches 1 per μm at 3.57 eV, but from 4.46 to 4.68 eV none does, and only at 5.41 eV do they all. The first polarisation lies at 7° from a and the last nearly perpendicular to the ab plane, 87° apart. In between, the strongest absorption falls back to 0.03 per μm, at 5.11 eV.", "Up to 11 eV, the mean ε₂, smoothed by 0.1 eV, has peaks of 0.74 at 4.1 eV, 0.19 at 4.8 eV, 6.9 at 6.5 eV and 3.5 at 10.5 eV.", "A weaker band lies below the main absorption, and the onset at 1 per μm may be either's.", "The remaining notes are on the crystal's structure and ground state.", "Another structure of this formula, one from the Materials Project in space group Pc, lies 7 meV per atom below the crystal.", "The magnetic order is undecided, since the lowest states are too close to rank with confidence."]}, "run_times": {"this_property": ["HSE06 single point with band energies (30 atoms, 24 k-points, bands at 7 k-points, spin-polarised): 5.7 min on 16 vCPUs (Intel Xeon).", "r²SCAN+U+rVV10 single point with independent-particle optics (30 atoms, 112 k-points, 234 bands, k·p interpolation between the k-points, spin-polarised): 8.2 min on 16 vCPUs (Intel Xeon).", "r²SCAN+U+rVV10 single point with independent-particle optics (30 atoms, 112 k-points, 1 k-point for the optics, 72 empty bands, spin-polarised): 8.0 min on 16 vCPUs (Intel Xeon).", "Together these used 5.9 vCPU-hours."]}}